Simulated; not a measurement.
{"formula": "CaAu8In2", "space_group": "C2/m", "property": "orbital make-up of the electronic states", "method": {"name": "r²SCAN, with Löwdin's projections of the states", "program": "our DFT code", "known_error": "In our tests on 61 crystals, our DFT code and VASP agreed within 0.05 eV on a centre and 1 point on a share nine times in ten, but another choice of orbitals often changes a share by 10 to 60% of itself, and typically moves a centre by 0.1 eV, or by 0.3 for an early metal's d and 0.7 for a metal's p."}, "notes": ["Our DFT code projects the states on free atoms' orbitals, made orthogonal by Löwdin's method, and our own script averages over energy, so counts and shares are approximate.", "A shell's centre is the mean energy of the middle 80% of its filled states, over all its element's atoms, and its marks are the means around their 10% and 90% points. Its count includes its share of the bonds, so a formally empty shell has one too.", "Energies are from the Fermi level, and states are counted down to −12 eV, or −17 for In 5s and In 5p. A shell may have gaps between its marks, so its centre is a mean and needn't be a level. Weight in a distant band can pull a mark far out, and the centre too.", "Densities of states are of both spins, and are converged to about 5%, except beside narrow peaks and in dips. Those at the Fermi level are averaged over about 0.1 eV, so beside a steep edge they take in its tail.", "The empty d shell of Ca is projected on for the shares, and not for the counts.", "The d shell of Ca is wide enough to take in part of the neighbours' states, so its weight at the Fermi level can be too high.", "These states are calculated without spin–orbit coupling, which would split Au 5d and In 5p."], "caution": "Some of these results are doubtful; see the notes after them.", "structure": {"cell": {"a": 15.513, "b": 4.135, "c": 6.836, "beta": 107.56}, "sites": [["Ca", "2a", 0, 0, 0], ["Au", "4i", 0.0944, 0, 0.4595], ["Au", "4i", 0.1769, 0, 0.9167], ["Au", "4i", 0.3567, 0, 0.7939], ["Au", "4i", 0.4589, 0, 0.2768], ["In", "4i", 0.2807, 0, 0.3402]], "relaxed_in": "r²SCAN", "starting_structure": "a calculated one from the Alexandria database"}, "values": {"filled_shells": {"Au 5d": {"electrons_per_atom": 9.7, "centre_eV": -4.69, "lower_mark_eV": -6.2, "upper_mark_eV": -3.1}, "In 5s": {"electrons_per_atom": 1.3, "centre_eV": -6.08, "lower_mark_eV": -9.4, "upper_mark_eV": -1.0}, "In 5p": {"electrons_per_atom": 2.4, "centre_eV": -4.28, "lower_mark_eV": -7.8, "upper_mark_eV": -0.7}}, "states_at_the_fermi_level_per_eV_per_atom": 0.25, "mean_states_per_eV_per_atom_in_ranges_from_the_fermi_level": {"−1.5 to 0 eV": 0.28, "−0.3 to 0 eV": 0.26, "0 to 0.3 eV": 0.24, "0 to 1.5 eV": 0.34}, "shares_at_the_fermi_level_percent": {"In 5p": 22, "Au 5d": 19, "Ca 3d": 8, "In 5s": 8, "the rest": 43}, "states_at_the_fermi_level_per_eV_per_atom_of_its_element": {"Ca 3d": 0.21, "Au 5d": 0.064, "In 5s": 0.11, "In 5p": 0.3}}, "ground_state": {"method": "r²SCAN", "program": "our DFT code", "energy_above_hull_meV_per_atom": 64, "magnetic_order": "none"}, "notes_on_the_results": {"notes": ["Within 1.5 eV of the Fermi level the density of states, per eV and atom and averaged over about 0.1 eV, is highest (0.40) at +0.80 eV. Within 1.5 eV of the Fermi level it is lowest (0.23) at +0.15 eV.", "The rest of the states lies in shells that aren't named, such as most elements' outer s, or in no orbital, as between the atoms. At the Fermi level it is so large that the named shells are a poor description. Most metals' empty p shells aren't projected on, so their neighbours' counts and shares take in part of that weight."]}, "run_times": {"this_property": ["Our DFT code, r²SCAN single point with density of states, 2 runs (11 atoms, 486 k-points, 2,890-point k-mesh for the density of states): 2.0 to 2.5 min each on 16 vCPUs (Intel Xeon).", "Of these, the runs added for the analysis of the shells (methods run: r²SCAN) used 40 vCPU-minutes.", "Of these, the runs added for the analysis of the Fermi level (methods run: r²SCAN) used 33 vCPU-minutes.", "A calculation may also rest on runs that weren't added for it."]}}